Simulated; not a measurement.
{"formula": "LaRuAl", "space_group": "Pnma", "property": "electric field gradients and quadrupole couplings", "method": {"name": "r²SCAN", "program": "dft", "known_error": "In our tests on 74 crystals, 83 quadrupole couplings of various elements lay typically 10% from the measured ones, and within 25% four times in five, though small ones can be far off."}, "notes": ["The gradients are for atoms at rest. Vzz is the tensor's principal value of largest size. A coupling is the size of eQVzz/h, for the isotope's tabulated quadrupole moment Q (Stone, IAEA, INDC(NDS)-0833, 2021)."], "caution": "Some of these results are doubtful; see the notes after them.", "structure": {"cell": {"a": 7.221, "b": 4.026, "c": 8.53}, "sites": [["La", "4c", 0.0274, 0.25, 0.1832], ["Ru", "4c", 0.2754, 0.25, 0.8742], ["Al", "4c", 0.1298, 0.25, 0.5507]], "relaxed_in": "r²SCAN", "starting_structure": "a calculated one from the Alexandria database"}, "values": {"sites": {"La": {"Vzz_1e21_V_per_m2": -5.3, "asymmetry": 0.98, "isotope": "139La", "quadrupole_coupling_size_MHz": 26.4, "highest_NQR_line_MHz": 5.07}, "Ru": {"Vzz_1e21_V_per_m2": -7.86, "asymmetry": 0.1, "isotope": "101Ru", "quadrupole_coupling_size_MHz": 87.5, "highest_NQR_line_MHz": 26.2}, "Al": {"Vzz_1e21_V_per_m2": -0.88, "asymmetry": 0.96, "Vzz_axis": "at 52° to its shortest bond (to Ru)", "isotope": "27Al", "quadrupole_coupling_size_MHz": 3.1, "highest_NQR_line_MHz": 0.826}}}, "ground_state": {"method": "r²SCAN", "program": "dft", "energy_above_hull_meV_per_atom": 66, "magnetic_order": "none"}, "notes_on_the_results": {"notes": ["By Löwdin's projections, Al's p orbital along the axis of Vzz holds 0.69 electrons, and the two across it 0.68 each on average. These counts move charge from anions to cations, so they compare only between sites with like neighbours, and to about 0.03 electron. In our tests an imbalance of under 0.2 electron followed the gradient poorly.", "At La and Ru, a coarser mesh of k-points may change the gradient by up to a quarter, or by 0.04 × 10²¹ V/m² where it is small.", "Where the asymmetry is near 1, Vzz's sign and axis say little."]}, "run_times": {"this_property": ["r²SCAN single point with electric field gradients, 2 runs (12 atoms): 10 s (360 k-points) and 11 s (756 k-points) on 16 vCPUs (AMD EPYC).", "r²SCAN single point (12 atoms, 360 k-points): 13 s on 16 vCPUs (AMD EPYC).", "Together these used 9.1 vCPU-minutes."]}}